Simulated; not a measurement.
{"series": "IrO* → Ir* + O* on Ir(111)", "what_changes": "the layer that covers the face", "about": "These values are gathered from the members' own records, and the series may have further members that aren't given here. A pair of members is compared in the methods that have both. The methods disagree on it if two put it in opposite orders, each by more than any stated margin, and it's otherwise too close to tell if one is within that margin. Signs are counted likewise. A percentage is null where the mean size is within the margin. Agreement between methods doesn't show that they're right.", "quantities": [{"quantity": "the top above the reactants, in eV", "methods_and_checks": ["Plane-wave PAW DFT. rev-vdW-DF2 made the structures and vibrations, from starts that learned potentials proposed, and r²SCAN+rVV10, optB88-vdW and RPBE are single points on those structures. optB88-vdW is close kin to rev-vdW-DF2, so their agreement shows little. RPBE has no dispersion, so it binds large fragments too weakly, to the slab and to each other. A star marks what is adsorbed. Energies are electronic, with no zero-point energy unless they say so. PET-MAD ran with D3 dispersion. A covered cell keeps its whole layer, and no barrier to getting through that is counted. Against 15 barriers of small molecules on Ru, Rh, Ir and NiAl, derived from measurements (three are those of functionals that match molecular beams, one of them RPBE), the mean absolute error was 0.41 eV (46% of the mean size) in rev-vdW-DF2, 0.50 (55%) in r²SCAN+rVV10, 0.35 (39%) in optB88-vdW and 0.16 (18%) in RPBE. On average rev-vdW-DF2 put the 7 from the gas 0.56 eV (77%) too low, the 5 splittings on the surface 0.29 eV (31%) too low and the 3 recombinations 0.28 eV (22%) too high. In rev-vdW-DF2, 29 differences between them of over 0.2 eV (0.87 on average) were 58% off, and 86% had the right sign. So rev-vdW-DF2 missed our pass mark (0.2 eV and 25%, with differences under 50% off and 85% right in sign). RPBE met it. Trends between faces are barely tested. No measured case had a halogen, a precursor or a large ligand, or was on Mo or a silicide. That check is of clean faces. Among spectators only two values were checked, water's binding among O on Ru and CO's barrier to burning among O on Rh (with 0.44 of a layer, against the measured 0.5), and the mean absolute error was 0.18 eV (20% of the mean size) in rev-vdW-DF2, 0.33 (37%) in r²SCAN+rVV10, 0.18 (21%) in optB88-vdW and 0.27 (30%) in RPBE. These are too few for a pass."], "members": [{"member": "none", "rev-vdW-DF2": 1.73, "r²SCAN+rVV10": 1.81, "optB88-vdW": 1.69, "RPBE": 2.01}, {"member": "O*, 8 in the cell, or 7.8 a nm²", "rev-vdW-DF2": 2.42, "r²SCAN+rVV10": 2.47, "optB88-vdW": 2.42, "RPBE": 2.74}], "agreement": {"margin": 0.05, "all methods but RPBE": {"on_each_member's_sign": {"agree": 2, "disagree": 0}, "on_each_pair's_order": {"agree": 1, "disagree": 0}}, "all methods": {"on_each_member's_sign": {"agree": 2, "disagree": 0}, "on_each_pair's_order": {"agree": 1, "disagree": 0}}, "r²SCAN+rVV10 against rev-vdW-DF2": {"on_each_member's_sign": {"agree": 2, "disagree": 0}, "on_each_pair's_order": {"agree": 1, "disagree": 0}, "mean_difference": 0.065, "mean_absolute_difference_as_percent_of_the_mean_size": 3.1, "mean_absolute_difference_in_changes_between_members_as_percent_of_their_mean_size": 4.3}, "optB88-vdW against rev-vdW-DF2": {"on_each_member's_sign": {"agree": 2, "disagree": 0}, "on_each_pair's_order": {"agree": 1, "disagree": 0}, "mean_difference": -0.02, "mean_absolute_difference_as_percent_of_the_mean_size": 1.0, "mean_absolute_difference_in_changes_between_members_as_percent_of_their_mean_size": 5.8}, "RPBE against rev-vdW-DF2": {"on_each_member's_sign": {"agree": 2, "disagree": 0}, "on_each_pair's_order": {"agree": 1, "disagree": 0}, "mean_difference": 0.3, "mean_absolute_difference_as_percent_of_the_mean_size": 14.5, "mean_absolute_difference_in_changes_between_members_as_percent_of_their_mean_size": 5.8}}}]}